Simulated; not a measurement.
{"series": "Crystals of Y with 2 ligands bound by 1 N and 1 O, 1 ligand bound by 1 N and 2 O", "what_changes": "the ligands, or the crystal's form", "about": "These values are gathered from the members' own records, and the series may have further members that aren't given here. A pair of members is compared in the methods that have both. The methods disagree on it if two put it in opposite orders, each by more than any stated margin, and it's otherwise too close to tell if one is within that margin. Signs are counted likewise. A percentage is null where the mean size is within the margin. Agreement between methods doesn't show that they're right.", "quantities": [{"quantity": "the static energy of sublimation, in kJ/mol", "methods_and_checks": ["Plane-wave PAW DFT in VASP 6.6.1, at 520 eV, without spin–orbit coupling. rev-vdW-DF2 relaxed the crystal, with its cell and in its starting symmetry unless a mode at Γ proved clearly unstable, and the free molecule. r²SCAN-D4, r²SCAN+rVV10 and, in all but the dearest crystals, PBE0-D4 are single points on those structures. The compound is taken to stay this crystal and to evaporate whole: melting, other crystal forms, the loss of a ligand and decomposition weren't calculated, so a value doesn't show that it can be sublimed. In a check against measurements, rev-vdW-DF2 met our marks for enthalpies and temperatures, but missed our mark for changes between like compounds. They're mostly halides, carbonyls, cyclopentadienyls and β-diketonates, with no amide or alkoxide. Some vibrations, single points and gases' shapes were redone after its first scores. On 69 measured crystals the enthalpy's mean error was 13% in rev-vdW-DF2, 13% in r²SCAN-D4, 19% in r²SCAN+rVV10 and 11% in PBE0-D4, with biases of +8%, +3%, +17% and +3%. Part of that is the measurements', as two of one compound differ by 13% on average, in the 39 that have several. In rev-vdW-DF2 the change between 92 like pairs was off by 14 kJ/mol (81% of its mean size), with the right sign in 40 of the 53 changes of 10 kJ/mol or more. On 29, the kelvins at which a measured pressure is reached were off by 8%, 12%, 8% and 12%, in that order of methods, and the pressures by a mean 1.0, 1.6, 1.0 and 1.7 powers of ten. For the 16 metal-organics, hypothetical packings included, log10 of the calculated pressure over the measured one averaged +1.2, +1.9, +0.1 and +2.4, and 9 M(acac)3's entropies of sublimation were 12 to 20% too high, which r²SCAN+rVV10's high enthalpies offset. Hypothetical packings were off by 24% in 25 enthalpies and 15% in 6 temperatures, in rev-vdW-DF2. The worst temperature, ZrBr4's, was off by -44%."], "members": [{"member": "Y(C11H20NO2)3 (C11H20NO2 is COCCN=C(C)C=C([O-])C(C)(C)C) in P-1, hypothetical, packed as its analogue in COD 4318579", "rev-vdW-DF2": 185.4, "r²SCAN-D4": 160.0, "r²SCAN+rVV10": 192.0, "PBE0-D4": 146.3}, {"member": "Y(C12H22NO2)3 (C12H22NO2 is CCC(C=C([O-])C(C)(C)C)=NCCOC) in P2_1/c, hypothetical, packed as its analogue in COD 4318577", "rev-vdW-DF2": 191.6, "r²SCAN-D4": 167.3, "r²SCAN+rVV10": 200.4, "PBE0-D4": 153.6}], "agreement": {"margin": 2.0, "all methods": {"on_each_member's_sign": {"agree": 2, "disagree": 0}, "on_each_pair's_order": {"agree": 1, "disagree": 0}}, "r²SCAN-D4 against rev-vdW-DF2": {"on_each_member's_sign": {"agree": 2, "disagree": 0}, "on_each_pair's_order": {"agree": 1, "disagree": 0}, "mean_difference": -24.8, "mean_absolute_difference_as_percent_of_the_mean_size": 13.2, "mean_absolute_difference_in_changes_between_members_as_percent_of_their_mean_size": 17.7}, "r²SCAN+rVV10 against rev-vdW-DF2": {"on_each_member's_sign": {"agree": 2, "disagree": 0}, "on_each_pair's_order": {"agree": 1, "disagree": 0}, "mean_difference": 7.7, "mean_absolute_difference_as_percent_of_the_mean_size": 4.1, "mean_absolute_difference_in_changes_between_members_as_percent_of_their_mean_size": 35.5}, "PBE0-D4 against rev-vdW-DF2": {"on_each_member's_sign": {"agree": 2, "disagree": 0}, "on_each_pair's_order": {"agree": 1, "disagree": 0}, "mean_difference": -38.5, "mean_absolute_difference_as_percent_of_the_mean_size": 20.5, "mean_absolute_difference_in_changes_between_members_as_percent_of_their_mean_size": 17.7}}}]}